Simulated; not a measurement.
{"formula": "Ti4Ru", "space_group": "R-3m", "property": "optical response and colour of a metal", "method": {"name": "r²SCAN", "program": "dft", "known_error": "In our tests on 21 metals, its reflectance near 633 nm missed the measured one by 4 percentage points in the median, but by 19 to 28 in copper, TiN and AuAl₂, and in an earlier test by 38 in VN."}, "notes": ["The spectrum is that of independent particles, without local fields or spin–orbit coupling. The free electrons' damping isn't calculated, but taken as 0.1 eV. The transitions between bands are smeared by 0.1 eV, and their lifetimes, which would smooth peaks and dips, are left out.", "A reflectance is a flat surface's at normal incidence, and the colour is that of its mirror reflection in daylight. They and ε are means over polarisations. The film is free-standing and has that mean ε, and the sunlight is AM1.5G. The sphere is far smaller than the wavelength, and a value for a range is a mean over photon energy.", "The lowest plasmon is taken as the first energy at which ε₁ rises through zero with an ε₂ under 2, or under 5 if that zero is sharp. The strongest peak of energy loss can lie far higher. Over 8 eV ε₁ often grazes zero, so the plasmon can be many eV wide, and another zero could have counted. Its energy hasn't been tested against measurement."], "values": {"unscreened_plasma_energy_of_free_electrons_eV": 3.43, "polarisation_of_plasmon_and_onset": "none, as they are those of the mean ε", "lowest_plasmon_eV": 9.74, "interband_onset_eV": null, "reflectance_percent": {"450 nm": 56, "550 nm": 56, "633 nm": 56, "650 nm": 56}, "permittivity_at_633_nm": {"ε1": 7.8, "ε2": 29}, "interband_ε2": {"0.5 eV": 49, "0.75 eV": 39, "1 eV": 28, "1.25 eV": 24, "1.5 eV": 27, "2 eV": 29, "3 eV": 21, "5 eV": 9.6}, "colour_CIELAB": {"L*": 80, "a*": 0, "b*": 0, "C*": 0}, "sunlight_absorbed_by_an_opaque_piece_percent": 43, "daylight_through_a_10_nm_film_percent": 16, "width_of_hyperbolic_range_eV": 0.0, "absorption_of_a_small_sphere_in_water_um2_per_um3": {"400 to 700 nm": 9.7, "700 to 1350 nm": 4.2}, "mean_interband_ε2_from_800_to_2500_nm": 32}, "structure": {"cell": {"a": 4.46, "c": 13.868}, "sites": [["Ti", "6c", 0, 0, 0.1814], ["Ti", "6c", 0, 0, 0.3974], ["Ru", "3a", 0, 0, 0]], "relaxed_in": "r²SCAN", "starting_structure": "a guess, made by putting other elements into another crystal's structure, and relaxing or resizing it with learned potentials"}, "ground_state": {"method": "r²SCAN", "program": "dft", "energy_above_hull_meV_per_atom": 0, "magnetic_order": "none"}, "notes_on_the_results": {"notes": ["The mean ε₁ first rises through zero at 1.00 eV, but with an ε₂ of 29 that is too damped to count as a plasmon. The lowest zero that is sharp, or has little loss, is the plasmon at 9.74 eV.", "The mean ε₂ of the transitions between bands is already over 1 at 0.3 eV, the lowest energy that is looked at, so no onset is given. A clear window, in which it stays under 1 just above the plasmon, is looked for only where the plasmon lies under 5 eV.", "The absorption of a small sphere of it in water has no strong, clear peak between 0.5 and 5 eV, but rises to 44 μm² per μm³ by 5 eV. The sphere's plasmon needs ε₁ near −3.5 and a small ε₂.", "From 2.71 eV to 3.47 eV, ε₁ is negative for one polarisation and positive for another, and that is the widest of several such stretches. But to count as hyperbolic it has to be larger in size than ε₂ in both, and no such range is 0.05 eV wide. Within that stretch it comes nearest at 3.19 eV, where ε is −3.9 + 21i across c and 4.2 + 23i along c."]}, "run_times": {"this_property": ["r²SCAN single point with independent-particle optics (5 atoms, 800 k-points, 50 empty bands): 8.9 min on 4 vCPUs (AMD EPYC)."]}}